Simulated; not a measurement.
{"formula": "BiI3", "space_group": "R-3", "property": "Seebeck coefficient against doping and temperature", "of": {"carriers": "holes"}, "method": {"name": "Boltzmann equation at a constant relaxation time, on r²SCAN's bands with spin–orbit coupling and without rVV10", "program": "The DFT code and BoltzTraP2 26.3.1", "known_error": "In our only tests with gaps over 1 eV in r²SCAN, on three oxides and TiCoSb, whose gaps reach 2.2 eV, it fell short of all 14 measured coefficients, typically by a third."}, "notes": ["BoltzTraP2 interpolated the bands from 108 k-points that symmetry leaves distinct, and misses further points near the edges by about 1 meV.", "Each mass is that of one parabolic band with as many holes and the same conductivity or Seebeck coefficient.", "The values without an axis are for grains of all orientations side by side.", "While one sign of carrier conducts, the coefficient depends on how the relaxation time changes with energy, and not on its length. The second set of values has scattering in proportion to the density of states, which in doped crystals missed measurements by more, nearly always falling short, and sometimes had the wrong sign.", "The highest power factor is sought among the dopings of 10¹⁷ to 10²¹ per cm³ that give the coefficient the carriers' own sign, and leave the Fermi level within 0.5 eV of the gap.", "Doping only moves the Fermi level in the static crystal's bands, which is crude at 10²¹ per cm³. Phonon drag and polarons are left out, and whether the crystal can be so doped or so heated isn't calculated.", "The remaining notes are on the crystal's structure and ground state.", "Without spin–orbit coupling, the gap in r²SCAN+rVV10 of a compound of Pb, Bi or Po can be far wider than the real one, as it is in PbTe and Bi₂Te₃.", "With spin–orbit coupling a gap in r²SCAN+rVV10 is usually too narrow, so it needn't be nearer the real one than the gap without."], "caution": "Some of these results are doubtful; see the notes after them.", "structure": {"cell": {"a": 7.55, "c": 20.871}, "sites": [["Bi", "6c", 0, 0, 0.1666], ["I", "18f", 0.0033, 0.3353, 0.9198]], "relaxed_in": "r²SCAN+rVV10", "starting_structure": "a measured one from the Crystallography Open Database"}, "values": {"net_doping_per_cm3": [1e+18, 1e+19, 1e+20, 1e+21], "seebeck_coefficient_microvolt_per_K": {"300 K": [673, 475, 278, 86], "600 K": [731, 533, 335, 138], "900 K": [759, 569, 371, 174]}, "seebeck_coefficient_with_scattering_by_density_of_states_microvolt_per_K": {"300 K": [639, 441, 247, 70], "600 K": [707, 508, 310, 113], "900 K": [700, 545, 347, 150]}, "seebeck_coefficient_by_axis_microvolt_per_K": {"a": {"300 K": [677, 479, 281, 88], "600 K": [730, 531, 333, 133], "900 K": [753, 564, 365, 166]}, "c": {"300 K": [660, 462, 264, 78], "600 K": [738, 539, 342, 156], "900 K": [782, 588, 391, 199]}}, "conductivity_over_relaxation_time_1e18_per_ohm_m_s": {"300 K": [0.015, 0.15, 1.4, 11], "600 K": [0.0097, 0.097, 0.95, 7.8], "900 K": [0.007, 0.069, 0.68, 5.9]}, "conductivity_over_relaxation_time_by_axis_1e18_per_ohm_m_s": {"a": {"300 K": [0.017, 0.17, 1.7, 13], "600 K": [0.011, 0.11, 1.1, 9.3], "900 K": [0.0081, 0.081, 0.79, 6.8]}, "c": {"300 K": [0.0097, 0.096, 0.92, 6.3], "600 K": [0.0061, 0.061, 0.6, 4.9], "900 K": [0.0047, 0.047, 0.46, 4.1]}}, "undoped_seebeck_coefficient_microvolt_per_K": {"900 K": -477}, "undoped_seebeck_coefficient_with_scattering_by_density_of_states_microvolt_per_K": {"900 K": -799}, "undoped_seebeck_coefficient_by_axis_microvolt_per_K": {"a": {"900 K": -517}, "c": {"900 K": -253}}, "undoped_conductivity_over_relaxation_time_1e18_per_ohm_m_s": {"900 K": 0.0011}, "undoped_conductivity_over_relaxation_time_by_axis_1e18_per_ohm_m_s": {"a": {"900 K": 0.0013}, "c": {"900 K": 0.00049}}, "undoped_carriers_of_each_sign_per_cm3": {"900 K": 3.6e+16}, "fermi_level_below_the_valence_band_top_eV": {"300 K": [-0.15, -0.09, -0.03, 0.06], "600 K": [-0.35, -0.23, -0.11, 0.03], "900 K": [-0.57, -0.39, -0.21, -0.02]}, "conductivity_mass_in_electron_masses": {"300 K": [1.9, 1.9, 2.0, 2.6], "600 K": [2.9, 2.9, 3.0, 3.6], "900 K": [4.1, 4.1, 4.1, 4.8]}, "seebeck_mass_in_electron_masses": {"300 K": [4.0, 4.0, 4.0, 3.0], "600 K": [3.2, 3.2, 3.1, 2.7], "900 K": [2.8, 2.8, 2.8, 2.5]}, "highest_power_factor_over_relaxation_time_1e10_W_per_m_K2_s": {"300 K": 14, "600 K": 17, "900 K": 18}, "doping_at_that_power_factor_per_cm3": {"300 K": 3e+20, "600 K": 5e+20, "900 K": 8e+20}, "seebeck_coefficient_at_that_power_factor_microvolt_per_K": {"300 K": 184, "600 K": 193, "900 K": 193}, "gap_of_these_bands_eV": 1.51}, "ground_state": {"method": "r²SCAN+rVV10", "program": "dft", "energy_above_hull_meV_per_atom": 0, "magnetic_order": "none"}, "notes_on_the_results": {"notes": ["The bands have a gap of 1.51 eV, against a gap of 2.74 eV without spin–orbit coupling.", "Within 0.3 eV of their top, the valence bands have maxima at a point near k = (0.1, 0.12, 0.63) (6 valleys), at a point near k = (0.13, 0.13, 0.15) (6 valleys, 0.16 eV lower), at the zone-boundary point k = (0, 0.5, 1) (3 valleys, 0.20 eV lower) and at the zone-boundary point k = (0, 0, 1.5) (one valley, 0.23 eV lower). Here k is in the reciprocal axes of the conventional cell. Valleys with a barrier of under 15 meV between them count as one.", "At 900 K and light doping, the undoped crystal's own electrons and holes shrink the second set's values, which then hang on the gap.", "The undoped values hang on the gap, and the coefficient above all on the assumption that electrons and holes have the same relaxation time. At 900 K they hold only for a perfect crystal, since a real one's defects can outnumber so few carriers. At 900 K the coefficient can be tens of μV/K off, since the sums count no state over 18 kT from the Fermi level. At 300 and 600 K the gap is too wide for the sums to give them."]}, "run_times": {"this_property": ["r²SCAN single point, 2 runs (8 atoms): 5 s (3×3×3 k-mesh) and 10 s (5×5×5 k-mesh) on 4 vCPUs (AMD EPYC).", "r²SCAN single point with band energies, 3 runs (8 atoms, 3×3×3 k-mesh): from 9 s (bands at 25 k-points) to 12 s (bands at 52 k-points) on 4 vCPUs (AMD EPYC), summing to 32 s.", "r²SCAN+SOC single point with band energies, 3 runs (8 atoms, 3×3×3 k-mesh): from 8 s (bands at 11 k-points) to 30 s (bands at 98 k-points) on 16 vCPUs (AMD EPYC), summing to 51 s.", "BoltzTraP2, band interpolation and Boltzmann transport (8 atoms, 11 bands, 108 irreducible k-points): 7 s on 4 vCPUs (Intel Xeon).", "BoltzTraP2, band interpolation and search for valleys (8 atoms, 11 bands, 108 irreducible k-points): 4 s on 4 vCPUs (Intel Xeon).", "Together these used 17 vCPU-minutes."]}}